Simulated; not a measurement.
{"formula": "SnNbMoO6", "space_group": "P4_2nm", "property": "lattice thermal conductivity", "of": {"temperature_K": 300}, "method": {"name": "the phonons' Boltzmann equation with three-phonon, four-phonon and isotope scattering but none by spins, and wave-like tunnelling between branches, on forces from r²SCAN+U", "program": "The DFT code, phono3py 4.13 and FourPhonon 1.3, with our own scripts for the force constants", "known_error": "In our test of r²SCAN near 300 K on 44 crystals that are bonded in three dimensions, it lay typically 13% above single crystals' measured values and 50% above polycrystals', and one in ten was off by a factor of 2. None of those was a metal or a magnet, or held hydrogen."}, "notes": ["The conductivity is a mean over directions, for the perfect lattice as it is at 0 K, whether or not that survives to this temperature.", "The force constants were fitted to the forces in 78 randomly displaced supercells, with Born charges found by perturbation theory with PBEsol+U, on the crystal as relaxed in that, with a U of 4.38 eV on Mo.", "The forces are those of the antiferromagnetic state that was calculated, at 0 K. Heat that the spins carry is left out, and so is their scattering of phonons. That scattering would lower the lattice's part, above all where the spins are disordered. In our test at 300 K, MnF₂, MnO and MnTe, and NiO and Fe₂O₃ with a U, came out at 0.7 to 1.4 times their measured conductivities, but Cr₂O₃ at 3.4 times.", "The strongest bonds set the cubic forces' share, which says little of a loosely held atom.", "The carriers' medians are weighted by the heat that each mode carries, and that of the free path needn't be the product of the other two. These medians follow whichever modes still carry the heat, so more scattering can raise them.", "Branches are counted from the lowest at each wavevector.", "The phonons' mesh has 405 wavevectors, and a listed mode's share of the heat is that of all its equivalent wavevectors together. The modes nearest Γ also stand for the longer waves that the mesh misses, so their shares, and those of the lowest frequencies, depend on the mesh.", "Tunnelling between branches is in the conductivity, and is left out of the shares of the heat and of the medians.", "The crystal is taken as perfectly ordered, and any mixing of its elements on one kind of site, as in a solid solution, would usually lower the conductivity, and greatly if their masses differ widely.", "The heat capacity and the diffusivity too are the vibrations' alone.", "Wavevectors q are in the reciprocal axes of the conventional cell.", "The values leave out spin–orbit coupling.", "The remaining notes are on the crystal's structure and ground state.", "The gap in r²SCAN+U may be too narrow, but a U on Mo or W can also open a gap in a crystal that is really a metal.", "r²SCAN+U can choose the wrong magnetic order, or give one to a crystal that really has none."], "structure": {"cell": {"a": 4.781, "c": 9.5}, "sites": [["Sn", "2a", 0, 0, 0], ["Nb", "2a", 0, 0, 0.3359], ["Mo", "2a", 0, 0, 0.6672], ["O", "4c", 0.1876, 0.1876, 0.1716], ["O", "4c", 0.196, 0.196, 0.4889], ["O", "4c", 0.202, 0.202, 0.8376]], "relaxed_in": "r²SCAN+U (U = 2.7 eV on Mo)", "starting_structure": "a calculated one from the Alexandria database"}, "values": {"conductivity_W_per_m_K": 20, "conductivity_by_axis_W_per_m_K": {"a": 19, "b": 19, "c": 21}, "isotopically_pure_conductivity_W_per_m_K": 20, "conductivity_in_100_nm_grains_W_per_m_K": 11, "conductivity_by_axis_within_one_100_nm_grain_W_per_m_K": {"a": 11, "b": 11, "c": 11}, "frequency_below_which_heat_is_carried_in_100_nm_grains_cm-1": {"50%": 115, "90%": 243}, "percent_of_heat_by_the_lowest_three_branches_in_100_nm_grains": 45, "lattice_thermal_diffusivity_mm2_per_s": 7.6, "isochoric_heat_capacity_MJ_per_m3_K": 2.59, "heat_carriers": {"median_free_path_nm": 81, "median_speed_km_per_s": 3.6, "median_lifetime_ps": 19, "percent_of_heat_capacity_that_carries_half_the_heat": 1.1}, "frequency_below_which_heat_is_carried_cm-1": {"50%": 77, "90%": 206}, "percent_of_heat_by_frequency_cm-1": {"0 to 50": 23, "50 to 75": 20, "75 to 100": 18, "100 to 125": 11, "125 to 150": 7, "150 to 175": 6, "175 to 200": 3, "200 to 225": 3, "225 to 250": 3, "over 250": 5}, "percent_of_heat_by_branch": {"1": 30, "2": 17, "3": 18, "4": 5, "5": 6, "6": 3, "7 to 54": 22}, "modes_that_carry_the_most_heat": [{"branch": 1, "at": "q = (1/9, 0, 0)", "equivalent_wavevectors": 4, "frequency_cm-1": 28, "speed_km_per_s": 3.6, "lifetime_ps": 170, "percent_of_heat": 4.2}, {"branch": 3, "at": "q = (1/9, 0, 0)", "equivalent_wavevectors": 4, "frequency_cm-1": 50, "speed_km_per_s": 6.3, "lifetime_ps": 52, "percent_of_heat": 3.9}, {"branch": 3, "at": "q = (0, 0, 1/5)", "equivalent_wavevectors": 2, "frequency_cm-1": 58, "speed_km_per_s": 8.1, "lifetime_ps": 73, "percent_of_heat": 3.9}, {"branch": 3, "at": "q = (1/9, 0, 1/5)", "equivalent_wavevectors": 8, "frequency_cm-1": 75, "speed_km_per_s": 6.7, "lifetime_ps": 28, "percent_of_heat": 3.8}, {"branch": 1, "at": "q = (1/9, 0, 1/5)", "equivalent_wavevectors": 8, "frequency_cm-1": 39, "speed_km_per_s": 3.6, "lifetime_ps": 92, "percent_of_heat": 3.6}, {"branch": 1, "at": "q = (2/9, 1/9, 1/5)", "equivalent_wavevectors": 16, "frequency_cm-1": 58, "speed_km_per_s": 4.0, "lifetime_ps": 33, "percent_of_heat": 2.5}, {"branch": 1, "at": "q = (2/9, 1/9, 0)", "equivalent_wavevectors": 8, "frequency_cm-1": 58, "speed_km_per_s": 6.1, "lifetime_ps": 27, "percent_of_heat": 2.4}, {"branch": 1, "at": "q = (1/9, 1/9, 1/5)", "equivalent_wavevectors": 8, "frequency_cm-1": 36, "speed_km_per_s": 3.0, "lifetime_ps": 88, "percent_of_heat": 2.2}], "heat_capacity_weighted_anharmonic_linewidth_percent_of_frequency": 1.2, "cubic_forces_at_classical_thermal_displacements_percent_of_harmonic": 15, "four_phonon_percent_of_heat_carrying_phonons_scattering": 4, "tunnelling_percent_of_conductivity": 3}, "ground_state": {"method": "r²SCAN+U", "program": "dft", "energy_above_hull_meV_per_atom": 16, "magnetic_order": "antiferromagnetic"}, "notes_on_the_results": {"notes": ["The conductivity would be 4% higher without four-phonon scattering, and 1% higher in the relaxation-time approximation.", "Our own correction for the longest sound waves, which phono3py's mesh samples poorly, gives 14% of the conductivity.", "The grains' walls are taken to scatter every phonon. The conductivity in grains includes 0.51 W/(m K) of tunnelling, which was calculated again with the walls' scattering added to the modes' widths. The values by axis within one grain include tunnelling.", "By the fitted force constants, the lowest optical mode at Γ is 88 cm⁻¹, moving the atoms mostly perpendicular to c, with 50% of its kinetic energy on Sn and 43% on Nb; and the lowest mode of the waves that double the cell, at Z, is 55 cm⁻¹, moving the atoms mostly perpendicular to c, with 35% of its kinetic energy on Sn, 30% on Nb, 19% on O and 17% on Mo. A mode can be low because its atoms are heavy, so these shares needn't show which atom is held most loosely.", "A separate calculation of its harmonic spectrum, by frozen waves, found no imaginary mode at its own wavevectors."]}, "run_times": {"this_property": ["Drawing of randomly displaced supercells: 1 s on 4 vCPUs (AMD EPYC).", "r²SCAN+U single point, 82 runs (spin-polarised): from 11 s (54 atoms, 12 k-points) to 3.2 min (90 atoms, 3×3×3 k-mesh) on 16 vCPUs, summing to 57 min.", "PBEsol+U single point, 2 runs (18 atoms, spin-polarised): 37 s (75 k-points) and 77 s (192 k-points) on 4 vCPUs (Intel Xeon).", "PBEsol+U relaxation (18 atoms, 75 k-points, spin-polarised, 5 steps): 19 s on 16 vCPUs (Intel Xeon).", "PBEsol+U single point with band energies, 2 runs (18 atoms, 192 k-points, spin-polarised): 22 s (bands at 58 k-points) and 50 s (bands at 68 k-points) on 16 vCPUs (Intel Xeon).", "PBEsol+U DFPT permittivity and Born charges with their ground state (18 atoms, 100 k-points, further k-points of its own for the field's response, spin-polarised): 64 s on 16 vCPUs (Intel Xeon).", "phono3py and FourPhonon, phonon Boltzmann transport with three-phonon scattering and randomly sampled four-phonon processes, after a fit of force constants to given forces (18 atoms, 405 three-phonon q-points): 2.3 min on 16 vCPUs (AMD EPYC).", "Together these used 17 vCPU-hours."]}}